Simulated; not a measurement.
{"step": "IrF6* + AlI3* → IrF5* + AlFI3*", "face": "IrAl(110)", "about": "Part of a network of reactions for the thermal atomic layer deposition of IrAl on itself. The slab was cut from the crystal at rev-vdW-DF2's lattice (a = 3.006 Å), and is 6.5 Å thick, with its lowest 50% of atoms held and Al and Ir outermost. In rev-vdW-DF2 it had the lowest surface energy, by only 1 to 3%, of 8 endings of 5 low-index faces that aren't polar, each in its smallest cell, at chemical potentials midway between those of the film's equilibria with its two neighbouring solids. In rev-vdW-DF2's tests of this slab with Cl, CO and an adatom, a finer k-mesh than the energies' moved an energy of adsorption by up to 0.04 eV (2.2%), a wider cell (where the site was the same) by 0.02 eV (1.0%), and more held layers by 0.08 eV (4.1%), where the percentages are of those energies' mean size.", "method": "Plane-wave PAW DFT in our DFT code. rev-vdW-DF2 made the structures and vibrations, from starts that learned potentials proposed, and r²SCAN+rVV10, optB88-vdW and RPBE are single points on those structures. optB88-vdW is close kin to rev-vdW-DF2, so their agreement shows little, and RPBE has no dispersion, so it binds large fragments too weakly. A star marks what is adsorbed. Each fragment is alone in its cell on a clean face, where a film that grows is crowded and rough. Energies are electronic, with no zero-point energy unless they say so. The slab is Al32Ir32, with its lowest 32 atoms held, in a cell of 1.02 nm² by 25 Å, with a dipole correction. Its k-mesh is 2×2 shifted for structures and 3×3 for energies, which are extrapolated from a Gaussian smearing of 0.2 eV. Each energy had a search for lower electronic states. rev-vdW-DF2's also tested for a magnet, and the other methods have spin only where it found one. Reactants and products are each at their lowest found, and apart, from runs that aren't among those timed here. For a metal complex that any cycle doses, a whole silane, H2, O2, O3 and N2O, that is only among the forms in which it lands from the gas.", "search": "The learned potential PET-MAD began 36 scans and 80 guesses with the bonds half made, and refined the lowest.", "known_errors": ["Against 9 binding energies of H, O and small molecules on Ru, Rh and Ir, derived from measurements, the mean absolute error was 0.33 eV (29% of the mean size) in rev-vdW-DF2, 0.49 (43%) in r²SCAN+rVV10, 0.33 (29%) in optB88-vdW and 0.29 (25%) in RPBE. In rev-vdW-DF2, all of them were too strong. RPBE's error is mostly that of NH₃ and two alkanes, which it binds too weakly or not at all. In rev-vdW-DF2, 7 differences between them of over 0.2 eV (0.61 on average) were 25% off, and 100% had the right sign. So rev-vdW-DF2 missed our pass mark (0.2 eV and 25%, with differences under 50% off and 85% right in sign). Trends between faces are barely tested. No measured case had a halogen, a precursor or a large ligand, or was on Mo or a compound.", "In all 26 whole reactions that were checked against tabulated enthalpies (of metal halides, carbonyls and RuO₄), all four methods put the way from the gaseous precursor to the film too far uphill, by a mean 1.6 to 1.9 eV a molecule (47% to 57% of the mean size). Their spread doesn't show this error, and how it's shared among the steps is unknown.", "A random 162 steps were searched again on PET-MAD alone, about three times as hard and from another seed. In rev-vdW-DF2 its top was over 0.1 eV lower (about 14% of a typical barrier) in 24, and that much higher in 11. Only 10 of the lower ones were converged saddles that lead to the products, and those were at most 0.5 eV lower.", "As a test of the program alone, VASP made r²SCAN+rVV10 single points on the same structures for 1099 steps of smaller fragments without spin. Its barriers differed from our DFT code's by a mean 0.004 eV (0.6% of their mean size), and by at most 0.03."], "outcome": "Its barrier is unknown, which doesn't show that the step is slow. The search with the potential found no path from these reactants to these products.", "reaction_energy_eV": {"rev-vdW-DF2": -2.99, "r²SCAN+rVV10": -3.04, "optB88-vdW": -2.82, "RPBE": -2.96, "range": "0.22 eV, 7% of their mean size (0.22 eV without RPBE)", "signs": "agree"}, "notes": ["IrF6* is taken as it lands from the gas, with no full bond from its Ir to the slab. A form with one may be much lower, and may be the one in which it lands on another face."], "doubts": ["Some of these results are doubtful; see the notes after them."], "notes_on_the_results": {"doubts": ["IrF6* moves an atom of the slab by 1.48 Å, so it doesn't simply lie on the face as that was cut."]}, "run_times": ["a search for a fragment's poses with the learned potential PET-MAD (119 atoms): 1,609 s on 16 vCPUs (AMD EPYC).", "a search for a step's saddles with the learned potential PET-MAD (123 atoms): 1,556 s on 16 vCPUs (AMD EPYC)."]}